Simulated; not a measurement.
{"material": "amorphous SiO₂/largely crystalline HfO₂ with an oxide layer of 75% V and 25% Nb", "family": "dipole layers between amorphous silica and largely crystalline hafnia", "design": {"dopant": "V", "codopant": "Nb", "share": 25}, "added_cations_1e14_per_cm2": {"Nb": 1.81, "V": 5.44}, "method": "Learned potentials made this structure. NEP89 quenched the two films, and PET-MAD relaxed them, and then, with every mass set to 25 u, melted the middle of the stack at 5000 K, held it at 3200 K for 4.5 ps, cooled it to 1400 K in 9 ps and then to 100 K, and relaxed it. r²SCAN at 500 eV (PAW, Γ point, dipole correction) then relaxed it for up to 12 steps, towards 0.12 eV/Å. Atoms tagged 0 stayed where the potentials put them, and those tagged 2 moved as one body. The undoped stacks' and crystalline oxides' values were calculated beforehand in the DFT code, with the same PAW files. A threshold shift is the vacuum step of a blank, which is the same stack with a layer of HfO₂, less this stack's.", "check_against_measurements": "This method missed its check: for six elements, differences between mean shifts were 0.32 V off, where 0.25 was allowed and predicting no change gives 0.44. That supports a large change's direction, and not its size. The other quantities are unchecked. No measured shift was compared for Nb. No measured shift was compared for V.", "limits": "There is no silicon channel, gate metal or fixed charge, and the layer was put at the interface by hand. The potentials have no explicit long-range electrostatics. PET-MAD's energies favour large dipoles more than r²SCAN's do, so it probably exaggerates differences between layers. The slab's free faces can set its gap. The melt's height is fixed by an assumed volume for each oxide, which the added thickness mostly repeats.", "note": "This is one small glass. Its step scatters from glass to glass by 0.6 to 1.2 V, depending on the layer, so only the mean of many is a prediction. A state's shares are as the DFT code divides it among the atoms, and another division would give other shares.", "zero_of_the_shifts": "The blank only adds HfO₂ to HfO₂, which should shift nothing, yet its vacuum step lies 0.26 ± 0.05 V from that of the stack with no layer, for an unknown cause. So the zero of these shifts is unsure by about that much, and those from the blank were mostly more negative than the measured ones.", "threshold_shift_of_all_cells_V": {"mean": -0.271, "standard_error": 0.072, "cells": 125, "mean_from_the_stack_with_no_layer": -0.012}, "r2SCAN": {"vacuum_step_hafnia_less_silica_eV": -0.999, "slab_gap_eV": 2.195, "highest_filled_state_shares": {"O": 0.95, "Si": 0.0, "Hf": 0.05, "V": 0.0, "Nb": 0.0}, "lowest_empty_state_shares": {"O": 0.24, "Si": 0.0, "Hf": 0.04, "V": 0.72, "Nb": 0.0}, "threshold_shift_V": 0.232, "largest_force_left_eV_per_angstrom": 0.313, "dopants": {"Nb": {"effective_coordination_number": 4.79, "oxygen_bond_angstrom": 1.932, "share_of_its_oxygens_on_Si": 0.4, "share_of_its_oxygens_on_Hf": 0.4}, "V": {"effective_coordination_number": 3.87, "oxygen_bond_angstrom": 1.734, "share_of_its_oxygens_on_Si": 0.08, "share_of_its_oxygens_on_Hf": 0.67}}, "Si_O_Si_bridges": 45, "oxygens_on_one_Si": 6, "O_O_bonds": 0}, "structure_from_the_learned_potentials": {"cell_angstrom": [10.5, 10.5, 30.0], "elements": "O Si Si O O Si Si O O Si O O O O O O Si Si O O O O O Si O O O O O Si O O Si Si Si O O O O O Si O Si O O Si O Si O O O O O O Si Si Si O Si O Si O O O O O Si Si Si O O O O O Hf O O O O O Hf O Hf O Hf O O O O Hf O O O O O Hf O Hf Hf O Hf O O Hf Hf O O O O Hf O O Hf O O Hf Hf O Hf Hf O Hf Hf O O O Hf O O O O Hf O Hf O O Hf Hf O O O O O O O O V O V V O O V V O O Nb O O O Nb O O O O O O O O O V O", "tags": "1000100101101101111100110000111110100111001011001001100111001011001001112222122121212212112222211222212112121122122112121111112121122112221111111111111111111111111111111111", "positions_angstrom": [[1.053, 3.668, 10.82], [0.858, 0.258, 6.636], [0.683, 7.931, 6.288], [0.767, 7.976, 7.918], [4.672, 10.132, 14.714], [5.648, 7.048, 6.543], [1.409, 3.101, 6.701], [4.118, 6.603, 12.455], [6.904, 7.275, 5.49], [2.96, 1.47, 12.085], [0.148, 9.764, 12.065], [8.52, 2.298, 8.163], [4.416, 1.98, 12.503], [5.771, 10.167, 12.122], [2.857, 6.079, 8.008], [2.679, 10.407, 12.408], [2.517, 6.466, 12.173], [6.003, 10.402, 13.752], [8.961, 5.326, 11.671], [1.896, 8.989, 10.266], [10.346, 3.455, 6.443], [1.143, 9.414, 5.754], [1.963, 2.436, 12.936], [9.428, 9.358, 11.089], [4.306, 6.373, 5.887], [8.108, 4.556, 6.942], [7.948, 8.412, 7.575], [8.141, 2.042, 5.69], [8.208, 10.349, 11.373], [7.679, 2.607, 9.553], [6.725, 6.713, 11.522], [2.26, 6.273, 10.573], [5.291, 5.98, 11.502], [8.178, 8.204, 5.954], [6.698, 10.492, 10.818], [1.36, 10.481, 8.159], [1.685, 6.778, 5.76], [2.684, 1.68, 10.483], [6.388, 9.444, 9.6], [1.868, 7.86, 12.654], [8.206, 0.493, 6.244], [6.148, 6.028, 7.691], [8.799, 3.805, 12.132], [6.993, 0.261, 7.339], [7.626, 3.56, 13.183], [1.675, 9.26, 11.871], [1.627, 2.932, 8.288], [8.802, 3.104, 6.767], [9.921, 9.528, 9.564], [5.395, 8.51, 7.272], [6.852, 3.969, 9.193], [8.696, 2.881, 10.801], [4.776, 6.193, 9.969], [9.749, 0.4, 6.758], [2.838, 5.842, 6.414], [2.165, 3.05, 9.79], [8.201, 6.501, 10.881], [9.026, 7.817, 11.247], [6.639, 9.308, 8.007], [1.596, 1.596, 6.068], [1.175, 3.753, 12.45], [2.412, 4.269, 6.128], [5.423, 4.453, 11.993], [6.642, 1.473, 10.113], [9.667, 7.594, 5.765], [8.064, 9.692, 5.249], [3.322, 5.682, 9.497], [0.899, 9.18, 9.009], [7.376, 5.182, 8.259], [8.223, 6.13, 9.288], [6.449, 1.425, 13.983], [3.399, 4.077, 9.672], [4.619, 6.574, 22.94], [4.288, 8.324, 24.75], [3.14, 10.074, 24.325], [7.097, 4.824, 24.704], [8.442, 5.004, 20.525], [9.542, 8.327, 24.748], [7.14, 10.078, 22.745], [4.71, 1.868, 17.085], [0.476, 1.325, 23.218], [1.256, 9.916, 18.627], [5.733, 4.824, 23.226], [9.168, 4.768, 17.949], [3.143, 3.074, 24.322], [1.845, 4.83, 24.701], [2.298, 9.021, 15.964], [7.146, 6.568, 22.743], [7.94, 2.638, 16.501], [8.754, 8.474, 18.207], [4.616, 3.074, 22.931], [4.614, 10.077, 22.94], [9.867, 6.578, 22.935], [1.844, 1.325, 24.69], [9.541, 4.83, 24.751], [1.808, 10.026, 20.661], [3.089, 5.126, 20.343], [8.396, 6.575, 24.328], [5.731, 1.327, 23.229], [9.539, 1.32, 24.746], [8.394, 3.076, 24.333], [8.277, 8.172, 20.278], [1.891, 3.078, 22.738], [8.676, 1.512, 18.17], [4.726, 1.178, 19.0], [7.146, 3.075, 22.746], [3.088, 8.111, 20.882], [9.867, 3.079, 22.942], [6.199, 4.273, 18.765], [4.424, 8.487, 19.482], [9.86, 10.075, 22.93], [7.1, 8.324, 24.696], [6.995, 6.52, 20.392], [1.891, 10.072, 22.737], [1.895, 6.574, 22.738], [7.045, 3.177, 20.466], [6.08, 3.288, 16.906], [4.285, 1.329, 24.75], [7.226, 9.911, 20.644], [3.143, 6.574, 24.326], [8.913, 2.682, 19.787], [2.104, 3.115, 20.522], [1.682, 6.654, 20.638], [5.101, 6.556, 19.286], [4.334, 3.009, 20.051], [1.054, 1.37, 21.072], [0.482, 4.829, 23.223], [6.706, 1.938, 18.649], [1.847, 8.327, 24.695], [0.72, 4.713, 21.139], [0.622, 8.398, 21.103], [8.394, 10.074, 24.326], [7.097, 1.329, 24.705], [1.836, 2.755, 17.282], [5.872, 8.299, 21.08], [4.287, 4.82, 24.745], [0.48, 8.328, 23.22], [5.729, 8.326, 23.226], [5.993, 9.834, 19.073], [6.23, 1.3, 21.048], [5.944, 4.852, 21.144], [8.542, 10.164, 16.875], [0.061, 7.962, 17.442], [9.007, 4.838, 15.443], [5.238, 3.656, 14.984], [6.574, 5.34, 16.406], [3.492, 10.319, 16.057], [3.979, 9.877, 17.652], [1.589, 8.636, 17.583], [9.901, 4.784, 19.468], [8.739, 10.354, 19.332], [9.956, 9.234, 14.76], [8.112, 5.873, 16.693], [8.778, 10.215, 15.08], [2.551, 7.556, 18.503], [7.293, 9.561, 14.274], [5.739, 3.105, 13.351], [2.597, 1.813, 18.87], [0.013, 6.359, 19.409], [7.691, 6.743, 18.426], [9.724, 3.087, 15.43], [10.373, 2.088, 17.136], [0.999, 3.6, 15.565], [10.154, 3.549, 13.061], [2.468, 1.138, 16.037], [0.969, 3.748, 18.9], [8.323, 7.462, 16.252], [3.698, 4.352, 17.815], [3.723, 10.382, 20.234], [1.851, 5.159, 12.891], [4.481, 4.747, 19.247], [9.365, 1.339, 14.63]]}, "structure_after_r2SCAN": {"cell_angstrom": [10.5, 10.5, 30.0], "elements": "O Si Si O O Si Si O O Si O O O O O O Si Si O O O O O Si O O O O O Si O O Si Si Si O O O O O Si O Si O O Si O Si O O O O O O Si Si Si O Si O Si O O O O O Si Si Si O O O O O Hf O O O O O Hf O Hf O Hf O O O O Hf O O O O O Hf O Hf Hf O Hf O O Hf Hf O O O O Hf O O Hf O O Hf Hf O Hf Hf O Hf Hf O O O Hf O O O O Hf O Hf O O Hf Hf O O O O O O O O V O V V O O V V O O Nb O O O Nb O O O O O O O O O V O", "tags": "1000100101101101111100110000111110100111001011001001100111001011001001112222122121212212112222211222212112121122122112121111112121122112221111111111111111111111111111111111", "positions_angstrom": [[1.094, 3.688, 10.792], [0.858, 0.258, 6.636], [0.683, 7.931, 6.288], [0.767, 7.976, 7.918], [4.773, 9.586, 14.478], [5.648, 7.048, 6.543], [1.409, 3.101, 6.701], [4.127, 6.561, 12.455], [6.904, 7.275, 5.49], [2.977, 1.44, 11.993], [0.169, 9.756, 12.022], [8.52, 2.298, 8.163], [4.468, 1.95, 12.261], [5.795, 10.195, 12.051], [2.857, 6.079, 8.008], [2.702, 10.394, 12.38], [2.529, 6.448, 12.168], [6.052, 10.266, 13.678], [8.797, 5.271, 11.78], [1.908, 8.97, 10.25], [10.346, 3.455, 6.443], [1.143, 9.414, 5.754], [2.056, 2.445, 12.878], [9.446, 9.312, 11.066], [4.306, 6.373, 5.887], [8.108, 4.556, 6.942], [7.948, 8.412, 7.575], [8.141, 2.042, 5.69], [8.237, 10.318, 11.328], [7.703, 2.624, 9.543], [6.707, 6.811, 11.491], [2.275, 6.254, 10.569], [5.317, 5.995, 11.494], [8.178, 8.204, 5.954], [6.737, 10.499, 10.774], [1.36, 10.481, 8.159], [1.685, 6.778, 5.76], [2.636, 1.63, 10.409], [6.398, 9.441, 9.588], [1.895, 7.854, 12.638], [8.206, 0.493, 6.244], [6.148, 6.028, 7.691], [8.815, 3.709, 12.121], [6.993, 0.261, 7.339], [7.654, 3.193, 13.095], [1.693, 9.246, 11.849], [1.627, 2.932, 8.288], [8.802, 3.104, 6.767], [9.914, 9.504, 9.541], [5.395, 8.51, 7.272], [6.852, 3.969, 9.193], [8.785, 2.89, 10.722], [4.784, 6.18, 9.965], [9.749, 0.4, 6.758], [2.838, 5.842, 6.414], [2.184, 3.042, 9.767], [8.187, 6.48, 10.911], [9.091, 7.76, 11.249], [6.639, 9.308, 8.007], [1.596, 1.596, 6.068], [1.217, 3.74, 12.415], [2.412, 4.269, 6.128], [5.552, 4.477, 11.984], [6.68, 1.49, 10.113], [9.667, 7.594, 5.765], [8.064, 9.692, 5.249], [3.334, 5.666, 9.49], [0.899, 9.18, 9.009], [7.376, 5.182, 8.259], [8.23, 6.101, 9.317], [6.17, 1.293, 14.2], [3.433, 4.057, 9.663], [4.866, 6.174, 22.628], [4.536, 7.924, 24.439], [3.388, 9.674, 24.013], [7.345, 4.424, 24.393], [8.669, 4.599, 20.167], [9.79, 7.927, 24.436], [7.388, 9.677, 22.433], [4.518, 1.863, 16.882], [0.724, 0.924, 22.906], [1.57, 9.422, 18.33], [5.981, 4.423, 22.914], [9.504, 4.296, 17.527], [3.391, 2.674, 24.01], [2.093, 4.429, 24.389], [2.391, 8.382, 15.766], [7.394, 6.168, 22.431], [8.116, 2.418, 16.264], [8.576, 8.24, 17.846], [4.864, 2.674, 22.62], [4.862, 9.677, 22.628], [10.115, 6.178, 22.623], [2.092, 0.924, 24.379], [9.789, 4.429, 24.439], [2.099, 9.634, 20.348], [3.354, 4.734, 20.174], [8.644, 6.174, 24.016], [5.979, 0.926, 22.918], [9.787, 0.92, 24.434], [8.642, 2.675, 24.021], [8.49, 7.804, 19.955], [2.138, 2.678, 22.427], [8.854, 1.18, 17.823], [4.839, 0.861, 18.647], [7.394, 2.675, 22.435], [3.327, 7.726, 20.508], [10.114, 2.678, 22.631], [6.391, 3.852, 18.464], [4.701, 8.088, 19.143], [10.108, 9.674, 22.618], [7.348, 7.924, 24.385], [7.285, 6.127, 20.12], [2.138, 9.671, 22.426], [2.143, 6.174, 22.426], [7.212, 2.779, 20.143], [6.191, 2.989, 16.599], [4.533, 0.929, 24.439], [7.444, 9.541, 20.337], [3.391, 6.173, 24.014], [9.037, 2.297, 19.45], [2.309, 2.714, 20.242], [1.902, 6.261, 20.317], [5.386, 6.175, 18.997], [4.511, 2.602, 19.748], [1.277, 0.952, 20.799], [0.729, 4.428, 22.912], [6.773, 1.484, 18.202], [2.095, 7.926, 24.383], [0.94, 4.299, 20.822], [0.888, 8.012, 20.792], [8.642, 9.674, 24.015], [7.345, 0.928, 24.394], [2.198, 2.317, 16.987], [6.084, 7.939, 20.779], [4.535, 4.42, 24.434], [0.728, 7.928, 22.908], [5.977, 7.925, 22.914], [6.417, 9.185, 18.6], [6.451, 0.887, 20.693], [6.163, 4.463, 20.828], [8.594, 9.959, 16.525], [-0.058, 7.684, 17.266], [9.199, 4.67, 15.138], [5.153, 3.611, 14.804], [6.757, 4.972, 16.148], [3.529, 9.712, 15.739], [4.259, 9.556, 17.274], [1.588, 8.065, 17.351], [10.151, 4.367, 19.101], [8.926, 10.028, 19.021], [10.106, 9.05, 14.534], [8.264, 5.61, 16.395], [8.967, 10.102, 14.786], [2.583, 6.985, 18.225], [7.471, 9.524, 13.979], [5.732, 3.004, 13.234], [2.708, 1.318, 18.661], [0.248, 5.917, 19.09], [7.957, 6.281, 18.141], [9.934, 2.915, 15.361], [10.604, 1.688, 16.898], [1.235, 3.376, 15.48], [10.204, 3.476, 12.989], [2.594, 0.588, 15.728], [1.262, 3.372, 18.586], [8.22, 7.215, 15.928], [3.884, 4.201, 17.632], [4.059, 9.958, 19.887], [1.843, 5.156, 12.892], [4.699, 4.442, 19.037], [9.588, 1.23, 14.407]]}, "run_times": ["melt and quench of 2 cells with the learned potential PET-MAD, 64 runs (172 atoms): 3,737 to 7,446 s each on 4 vCPUs (AMD EPYC, Intel Xeon).", "r²SCAN relaxation, 128 runs (172 atoms): 113 to 1,363 s each on 16 vCPUs (AMD EPYC, Intel Xeon).", "HSE06 single point, 4 runs (172 atoms): 660 to 1,230 s each on 16 vCPUs (AMD EPYC, Intel Xeon)."]}